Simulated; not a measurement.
{"formula": "NbPt6Sn", "space_group": "P4/mmm", "property": "optical response and colour of a metal", "method": {"name": "r²SCAN", "program": "dft", "known_error": "In our tests on 21 metals, its reflectance near 633 nm missed the measured one by 4 percentage points in the median, but by 19 to 28 in copper, TiN and AuAl₂, and in an earlier test by 38 in VN."}, "notes": ["The spectrum is that of independent particles, without local fields or spin–orbit coupling. The free electrons' damping isn't calculated, but taken as 0.1 eV. The transitions between bands are smeared by 0.1 eV, and their lifetimes, which would smooth peaks and dips, are left out.", "A reflectance is a flat surface's at normal incidence, and the colour is that of its mirror reflection in daylight. They and ε are means over polarisations. The film is free-standing and has that mean ε, and the sunlight is AM1.5G. The sphere is far smaller than the wavelength, and a value for a range is a mean over photon energy.", "The lowest plasmon is taken as the first energy at which ε₁ rises through zero with an ε₂ under 2, or under 5 if that zero is sharp. The strongest peak of energy loss can lie far higher. Over 8 eV ε₁ often grazes zero, so the plasmon can be many eV wide, and another zero could have counted. Its energy hasn't been tested against measurement."], "values": {"unscreened_plasma_energy_of_free_electrons_eV": 2.97, "least_unscreened_plasma_energy_over_polarisations_eV": 2.86, "polarisation_of_plasmon_and_onset": "along c", "lowest_plasmon_eV": 13.33, "interband_onset_eV": null, "reflectance_percent": {"450 nm": 60, "550 nm": 58, "633 nm": 57, "650 nm": 58}, "permittivity_at_633_nm": {"ε1": 11, "ε2": 31}, "interband_ε2": {"0.5 eV": 36, "0.75 eV": 31, "1 eV": 37, "1.25 eV": 33, "1.5 eV": 35, "2 eV": 31, "3 eV": 24, "5 eV": 8.6}, "colour_CIELAB": {"L*": 81, "a*": 0, "b*": -2, "C*": 2}, "sunlight_absorbed_by_an_opaque_piece_percent": 42, "daylight_through_a_10_nm_film_percent": 13, "width_of_hyperbolic_range_eV": 0.0, "absorption_of_a_small_sphere_in_water_um2_per_um3": {"400 to 700 nm": 8.3, "700 to 1350 nm": 3.0}, "mean_interband_ε2_from_800_to_2500_nm": 34}, "structure": {"cell": {"a": 3.993, "c": 8.05}, "sites": [["Nb", "1a", 0, 0, 0], ["Pt", "1c", 0.5, 0.5, 0], ["Pt", "1d", 0.5, 0.5, 0.5], ["Pt", "4i", 0, 0.5, 0.2383], ["Sn", "1b", 0, 0, 0.5]], "relaxed_in": "r²SCAN", "starting_structure": "a calculated one from the Alexandria database"}, "ground_state": {"method": "r²SCAN", "program": "dft", "energy_above_hull_meV_per_atom": 35, "magnetic_order": "none"}, "notes_on_the_results": {"notes": ["The free electrons' plasma energy is 2.97 eV (2.9 across c and 3.2 along c). The plasmon is given for light polarised along c, where the crystal conducts best. That polarisation's ε₁ first rises through zero at 0.41 eV, but with an ε₂ of 48 that is too damped to count as a plasmon. The lowest zero that is sharp, or has little loss, is the plasmon at 13.33 eV.", "Up to 8 eV, the mean ε₂ of the transitions between bands has a local peak of 37 at 1.0 eV. For light polarised along c, the ε₂ of the transitions between bands is already over 1 at 0.3 eV, the lowest energy that is looked at, so no onset is given. A clear window, in which it stays under 1 just above the plasmon, is looked for only where the plasmon lies under 5 eV.", "The absorption of a small sphere of it in water has no strong, clear peak between 0.5 and 5 eV, but rises to 63 μm² per μm³ by 5 eV. The sphere's plasmon needs ε₁ near −3.5 and a small ε₂.", "From 3.18 eV to 3.57 eV, ε₁ is negative for one polarisation and positive for another, and that is the widest of several such stretches. But to count as hyperbolic it has to be larger in size than ε₂ in both, and no such range is 0.05 eV wide. Within that stretch it comes nearest at 3.32 eV, where ε is −3.7 + 18i across c and 1.8 + 20i along c."]}, "run_times": {"this_property": ["r²SCAN single point with independent-particle optics (8 atoms, 486 k-points, 143 bands, k·p interpolation between the k-points): 1.8 min on 4 vCPUs (AMD EPYC)."]}}